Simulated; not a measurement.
{"formula": "V6Mo3Cr", "space_group": "P2_1/m", "property": "plasma frequency and Fermi velocity", "method": {"name": "r²SCAN", "program": "The DFT code and BoltzTraP2 26.3.1", "known_error": "In our tests on 28 metals, its plasma frequencies missed the measured ones by 13% in the median and were mostly too high, most of all in the magnets Fe and FeSn, at 1.7 and 2.6 times the measured."}, "notes": ["BoltzTraP2 interpolated the bands from 11484 irreducible k-points. The sums over the Fermi surface are at 300 K, without spin–orbit coupling. The plasma frequency is Drude's, unscreened. All electrons are taken to have one mean free path λ, which isn't calculated. Correlations that make electrons heavier are left out.", "These are the figures of the magnetic order that is given, and can change much with that order.", "The remaining notes are on the crystal's structure and ground state.", "r²SCAN puts the magnetic metals Cr, Fe and Co too low in energy beside many of their compounds, so one that has been made can seem unstable, most of all where that element is among its competing phases.", "r²SCAN can give a metal moments that are too large, or that the real one lacks, and can choose the wrong order."], "structure": {"cell": {"a": 7.418, "b": 4.225, "c": 9.188, "beta": 106.24}, "sites": [["V", "2e", 0.0497, 0.25, 0.3974], ["V", "2e", 0.1485, 0.25, 0.7059], ["V", "2e", 0.2442, 0.25, 1.0008], ["V", "2e", 0.4504, 0.25, 0.6008], ["V", "2e", 0.6514, 0.25, 0.1968], ["V", "2e", 0.8544, 0.25, 0.803], ["Mo", "2e", 0.3461, 0.25, 0.2999], ["Mo", "2e", 0.5492, 0.25, 0.8992], ["Mo", "2e", 0.757, 0.25, 0.4964], ["Cr", "2e", 0.9504, 0.25, 0.0975]], "relaxed_in": "r²SCAN", "starting_structure": "a calculated one from the Alexandria database"}, "values": {"plasma_frequency_eV": 4.01, "rms_fermi_velocity_1e5_m_per_s": 3.06, "resistivity_times_mean_free_path_1e-16_ohm_m2": 10.7, "lowest_plasma_frequency_eV": 3.92, "highest_plasma_frequency_eV": 4.14, "resistivity_times_mean_free_path_along_best_axis_1e-16_ohm_m2": 9.85, "resistivity_times_mean_free_path_along_worst_axis_1e-16_ohm_m2": 11.8, "spin_polarisation_of_current_percent": 18}, "ground_state": {"method": "r²SCAN", "program": "dft", "energy_above_hull_meV_per_atom": 31, "magnetic_order": "ferrimagnetic"}, "notes_on_the_results": {"notes": ["The plasma frequency is 4.14 eV at 2° from a, 3.96 along b and 3.92 at 2° from the normal to the ab plane, with a root mean square of 4.01.", "The resistivity times λ is 9.85 × 10⁻¹⁶ Ω m² at 3° from a, 10.6 along b and 11.8 at 3° from the normal to the ab plane, with a harmonic mean of 10.7.", "The mean plasma frequency is 3.07 eV for the majority spin and 2.57 eV for the minority spin, which add in squares. In these sums the two spins have 0.46 and 0.45 states per eV and atom, with root-mean-square velocities of 3.30 and 2.79 × 10⁵ m/s. With one relaxation time, the current's spin polarisation is 18%, in favour of the majority spin."]}, "run_times": {"this_property": ["r²SCAN single point with band energies, 58 runs (20 atoms, 320 k-points, spin-polarised): from 63 s (bands at 359 k-points) to 3.8 min (bands at 294 k-points) on 16 vCPUs, summing to 1.9 h.", "BoltzTraP2, band interpolation and Boltzmann transport, 4 runs (20 atoms): from 5 s (29 bands, 215 irreducible k-points) to 20 s (30 bands, 1,472 irreducible k-points) on 4 vCPUs (AMD EPYC), summing to 38 s.", "BoltzTraP2, band interpolation and Boltzmann transport, 2 runs (20 atoms, 30 bands): 46 s (4,061 irreducible k-points) and 6.8 min (11,484 irreducible k-points) on 32 vCPUs.", "Together these used 34 vCPU-hours."]}}